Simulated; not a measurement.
{"formula": "KNaAsSe3", "space_group": "Cmcm", "property": "band gap", "method": {"name": "HSE06, without phonons or spin–orbit coupling", "program": "dft", "known_error": "In our tests HSE06 closed several narrow gaps, of up to 0.3 eV, and an optical one of 0.75 eV. A zero can also be false where the real crystal has a lower symmetry."}, "notes": ["The calculation keeps the crystal's symmetry, so it could miss a gap that needs orbitals or charges to order, or atoms to pair."], "values": {"band_gap_eV": 0.0}, "structure": {"cell": {"a": 4.488, "b": 13.49, "c": 11.232}, "sites": [["K", "4c", 0, 0.2634, 0.25], ["Na", "4a", 0, 0, 0], ["As", "4c", 0, 0.5424, 0.25], ["Se", "4c", 0, 0.9536, 0.25], ["Se", "8f", 0, 0.3576, 0.5819]], "relaxed_in": "r²SCAN+rVV10", "starting_structure": "a calculated one from the Alexandria database"}, "ground_state": {"method": "r²SCAN+rVV10", "program": "dft", "energy_above_hull_meV_per_atom": 35, "band_gap_eV": 0.0, "magnetic_order": "none"}, "run_times": {"this_property": ["HSE06 single point with band energies (12 atoms, 48 k-points, bands at 5 k-points): 50 s on 16 vCPUs (Intel Xeon)."]}}